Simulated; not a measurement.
{"formula": "Ti3AuCN", "space_group": "P-3m1", "property": "plasma frequency and Fermi velocity", "method": {"name": "r²SCAN", "program": "The DFT code and BoltzTraP2 26.3.1", "known_error": "In our tests on 28 metals, its plasma frequencies missed the measured ones by 13% in the median and were mostly too high, most of all in the magnets Fe and FeSn, at 1.7 and 2.6 times the measured."}, "notes": ["BoltzTraP2 interpolated the bands from 8576 irreducible k-points. The sums over the Fermi surface are at 300 K, without spin–orbit coupling. The plasma frequency is Drude's, unscreened. All electrons are taken to have one mean free path λ, which isn't calculated. Correlations that make electrons heavier are left out."], "values": {"plasma_frequency_eV": 2.16, "rms_fermi_velocity_1e5_m_per_s": 2.91, "resistivity_times_mean_free_path_1e-16_ohm_m2": 33.4, "lowest_plasma_frequency_eV": 1.79, "highest_plasma_frequency_eV": 2.32, "resistivity_times_mean_free_path_along_best_axis_1e-16_ohm_m2": 28.9, "resistivity_times_mean_free_path_along_worst_axis_1e-16_ohm_m2": 48.3}, "structure": {"cell": {"a": 3.058, "c": 18.308}, "sites": [["Ti", "1a", 0, 0, 0], ["Ti", "1b", 0, 0, 0.5], ["Ti", "2d", "1/3", "2/3", 0.1252], ["Ti", "2d", "1/3", "2/3", 0.3696], ["Au", "2c", 0, 0, 0.2464], ["C", "2d", "1/3", "2/3", 0.5709], ["N", "2d", "1/3", "2/3", 0.9322]], "relaxed_in": "r²SCAN", "starting_structure": "a calculated one from the Open Quantum Materials Database"}, "ground_state": {"method": "r²SCAN", "program": "dft", "energy_above_hull_meV_per_atom": 46, "magnetic_order": "none"}, "notes_on_the_results": {"notes": ["The plasma frequency is 2.32 eV in the ab plane and 1.79 along c, with a root mean square of 2.16. On their own k-mesh, these sums have 0.26 states per eV and atom at the Fermi level.", "The resistivity times λ is 28.9 × 10⁻¹⁶ Ω m² in the ab plane and 48.3 along c, with a harmonic mean of 33.4."]}, "run_times": {"this_property": ["r²SCAN single point with band energies (12 atoms, 441 k-points, bands at 54 k-points): 20 s on 4 vCPUs (AMD EPYC).", "r²SCAN single point with band energies, 15 runs (12 atoms, 441 k-points): from 11 s (bands at 181 k-points) to 43 s (bands at 1,716 k-points) on 16 vCPUs (AMD EPYC), summing to 6.4 min.", "BoltzTraP2, band interpolation and Boltzmann transport, 5 runs (12 atoms, 5 bands): from 3 s (54 irreducible k-points) to 46 s (2,555 irreducible k-points) on 4 vCPUs (AMD EPYC), summing to 67 s.", "BoltzTraP2, band interpolation and Boltzmann transport (12 atoms, 5 bands, 8,576 irreducible k-points): 4.6 min on 32 vCPUs (AMD EPYC).", "Together these used 4.3 vCPU-hours."]}}